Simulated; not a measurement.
{"formula": "Y2HfPt4Ga3", "space_group": "P-4m2", "property": "electric field gradients and quadrupole couplings", "method": {"name": "r²SCAN", "program": "dft", "known_error": "These runs use's own PAW data, which differ from the ground state's."}, "notes": ["The gradients are for atoms at rest. Vzz is the tensor's principal value of largest size. A coupling is the size of eQVzz/h, for the isotope's tabulated quadrupole moment Q (Stone, IAEA, INDC(NDS)-0833, 2021). A site's number counts its element's sites in the structure's order.", "Spin–orbit coupling is left out, which can move the gradients at and beside Hf and Pt. In our tests it moved some heavy elements' by next to nothing, and Bi's in Bi₂Se₃ by over half."], "caution": "Some of these results are doubtful; see the notes after them.", "structure": {"cell": {"a": 4.093, "c": 11.314}, "sites": [["Y", "2g", 0, 0.5, 0.2656], ["Hf", "1a", 0, 0, 0], ["Pt", "1c", 0.5, 0.5, 0.5], ["Pt", "1d", 0, 0, 0.5], ["Pt", "2g", 0, 0.5, 0.849], ["Ga", "1b", 0.5, 0.5, 0], ["Ga", "2g", 0, 0.5, 0.631]], "relaxed_in": "r²SCAN", "starting_structure": "a calculated one from the Alexandria database"}, "values": {"sites": {"Y": {"Vzz_1e21_V_per_m2": 3.05, "asymmetry": 0.76}, "Hf": {"Vzz_1e21_V_per_m2": 3.32, "asymmetry": 0.0, "isotope": "177Hf", "quadrupole_coupling_size_MHz": 271, "highest_NQR_line_MHz": 58.0}, "Pt1": {"Vzz_1e21_V_per_m2": 1.07, "asymmetry": 0.0, "Vzz_axis": "along c"}, "Pt2": {"Vzz_1e21_V_per_m2": 1.6, "asymmetry": 0.0, "Vzz_axis": "along c"}, "Pt3": {"Vzz_1e21_V_per_m2": 30.5, "asymmetry": 0.25, "Vzz_axis": "at right angles to c"}, "Ga1": {"Vzz_1e21_V_per_m2": 3.97, "asymmetry": 0.0, "isotope": "69Ga", "quadrupole_coupling_size_MHz": 16.4, "highest_NQR_line_MHz": 8.21}, "Ga2": {"Vzz_1e21_V_per_m2": -5.31, "asymmetry": 0.21, "isotope": "69Ga", "quadrupole_coupling_size_MHz": 22.0, "highest_NQR_line_MHz": 11.1}}}, "ground_state": {"method": "r²SCAN", "program": "dft", "energy_above_hull_meV_per_atom": 93, "magnetic_order": "none"}, "notes_on_the_results": {"notes": ["At Pt1, a coarser mesh of k-points changes the gradient by 21%.", "By Löwdin's projections in the DFT code, Pt1's d orbitals hold 8.96 electrons, and dxy + dx²−y² − (dxz + dyz)/2 − dz² is −0.06, with z along the axis of Vzz; Pt2's d orbitals hold 8.96 electrons, and dxy + dx²−y² − (dxz + dyz)/2 − dz² is −0.05, with z along the axis of Vzz; Pt3's d orbitals hold 8.92 electrons, and dxy + dx²−y² − (dxz + dyz)/2 − dz² is +0.03, with z along the axis of Vzz. These counts move charge from anions to cations, so they compare only between sites with like neighbours, and to about 0.03 electron. A positive imbalance makes Vzz more positive, but uneven p orbitals, which aren't counted, often outweigh it.", "The gradient at Pt1, Pt2 and Pt3 is what is left of large parts that cancel.", "At Y, Hf, Ga1 and Ga2, a coarser mesh of k-points may change the gradient by up to a quarter, or by 0.04 × 10²¹ V/m² where it is small.", "We haven't compared a gradient at Pt1, Pt2 and Pt3 with measurement, so the known error doesn't cover it."]}, "run_times": {"this_property": ["r²SCAN single point with electric field gradients (10 atoms, 1,960 k-points): 2.3 min on 4 vCPUs (Intel Xeon).", "r²SCAN single point with electric field gradients on a coarser k-mesh as a check (10 atoms, 968 k-points): 7.8 min on 4 vCPUs (Intel Xeon).", "r²SCAN single point (10 atoms, 432 k-points): 87 s on 4 vCPUs (Intel Xeon).", "Together these used 46 vCPU-minutes."]}}